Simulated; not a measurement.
{"formula": "Ca2HgAsP", "space_group": "Cmc2_1", "property": "refractive index and optical absorption", "method": {"name": "r²SCAN by independent particles, moved to HSE06's gap, without excitons, local fields, phonons or spin–orbit coupling", "program": "dft", "known_error": "In our tests on 54 crystals with direct gaps over 1.2 eV, it missed the refractive index measured below the gap by 3% on average, while Abbe numbers were about a quarter too high, and absorption near the edge was often only half the measured."}, "notes": ["If p, d or f levels of Hg form a band edge, spin–orbit coupling mixes them, which can brighten a weak or forbidden transition, though not one that parity forbids, and can shrink the spread between polarisations.", "The onsets share the error of HSE06's gap. In our tests on 150 semiconductors to which it gave 1 to 4 eV, HSE06 missed the measured gap by 0.3 eV on average, and was up to about 1 eV too narrow in ionic ones."], "caution": "Some of these results are doubtful; see the notes after them.", "values": {"refractive_index_at_long_wavelengths": 3.2, "electronic_permittivity": 10.3, "refractive_index_at_589_nm": 3.77, "refractive_index_at_589_nm_by_polarisation": {"along a": 3.72, "along b": 3.86, "along c": 3.77}, "birefringence_at_long_wavelengths": 0.201, "birefringence_at_589_nm": 0.14, "abbe_number": null, "onset_of_direct_absorption_at_1_per_μm_eV": 1.36, "onset_above_band_gap_eV": 0.23, "onset_of_direct_absorption_at_10_per_μm_eV": 2.0, "direct_absorption_at_589_nm_per_μm": 11, "efficiency_of_an_ideal_solar_cell_0.5_μm_thick_by_direct_absorption_percent": 27.1}, "structure": {"cell": {"a": 4.241, "b": 16.06, "c": 7.214}, "sites": [["Ca", "4a", 0, 0.0352, 0], ["Ca", "4a", 0, 0.2049, 0.3642], ["Hg", "4a", 0, 0.4009, 0.1682], ["As", "4a", 0, 0.4317, 0.7887], ["P", "4a", 0, 0.1799, 0.7683]], "relaxed_in": "r²SCAN", "starting_structure": "a calculated one from the Open Quantum Materials Database"}, "ground_state": {"method": "r²SCAN", "program": "dft", "energy_above_hull_meV_per_atom": 17, "magnetic_order": "none"}, "notes_on_the_results": {"notes": ["Every transition is moved up by 0.30 eV, which makes the least direct gap 1.12 eV, as in HSE06. That is also its band gap.", "The transition across r²SCAN's least direct gap, at Γ, is weak: its Kane energy 2|p|²/m is 0.86 eV, as a mean over polarisations (2.6 along a, 0.00 along b and 0.00 along c). The first transition at that point whose mean Kane energy is 1 eV or more lies 0.20 eV higher.", "Some polarisation reaches 1 per μm at 1.24 eV, and at 1.45 eV all of them do, a spread of 0.22 eV. By axis, it is first reached at 1.24 eV along a, 1.34 eV along b and 1.45 eV along c.", "Up to 8 eV, the mean ε₂, smoothed by 0.1 eV, has a peak of 15 at 3.5 eV.", "Light of 589 nm lies above the direct gap, so the index there is the real part of a complex one, which we haven't tested and which can change fast with the wavelength. The mean index rises by 0.2637 from 656 to 486 nm, for an Abbe number of 10.5, which doesn't count, since the crystal absorbs at or near those wavelengths.", "Sunlight (AM1.5G) offers 43.6 mA/cm² above the band gap of 1.12 eV, of which a film 500 nm thick on a mirror, with no reflection at its front, absorbs 35.5. With only the radiative loss of a perfect absorber with that gap, a film's efficiency would be 27.1%.", "The remaining notes are on the crystal's structure and ground state.", "Without spin–orbit coupling, a narrow gap in r²SCAN of a compound of Sb, Te, Hg or Tl can be too wide as well as too narrow."]}, "run_times": {"this_property": ["HSE06 single point (10 atoms, 80 k-points): 37 s on 16 vCPUs (Intel Xeon).", "r²SCAN single point with independent-particle optics (10 atoms, 160 k-points, 80-point k-mesh for the optics, 126 bands, k·p interpolation between the k-points): 1.8 min on 4 vCPUs (Intel Xeon).", "r²SCAN single point with independent-particle optics (10 atoms, 160 k-points, 1 k-point for the optics, 36 empty bands): 56 s on 4 vCPUs (Intel Xeon).", "Together these used 21 vCPU-minutes."]}}